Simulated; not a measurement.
{"formula": "Pb8Fe3F24", "space_group": "P-1", "property": "electric field gradients and quadrupole couplings", "method": {"name": "r²SCAN+U (U = 2.5 eV on Fe)", "program": "dft", "known_error": "In our tests on 74 crystals, none a known magnet or with a U, 83 quadrupole couplings lay typically 10% from the measured ones, but small ones can be far off, and in four salts with nearly degenerate d orbitals Fe's Mössbauer splittings were mostly 1.6 to 3 times too large."}, "notes": ["The gradients are for atoms at rest. Vzz is the tensor's principal value of largest size. A site's number counts its element's sites in the structure's order.", "Spin–orbit coupling is left out, which can move the gradients at and beside Pb. In our tests it moved some heavy elements' by next to nothing, and Bi's in Bi₂Se₃ by over half.", "We haven't compared a gradient at Pb1, Pb2, Pb3 and Pb4 with measurement, so the known error doesn't cover it.", "The gradients are those of the magnetic state, whose order, uneven filling of the orbitals or slight distortion can give a site a gradient or an asymmetry that the structure's symmetry forbids. Where it makes a site's atoms differ, the largest is given.", "The remaining notes are on the crystal's structure and ground state.", "In our tests on five chlorides and bromides, the gap in r²SCAN with a U was up to 1.5 eV too narrow. We have tested no fluoride, whose gap may be several eV too narrow.", "r²SCAN+U can choose the wrong magnetic order, or give one to a crystal that really has none."], "caution": "Some of these results are doubtful; see the notes after them.", "values": {"sites": {"Pb1": {"Vzz_1e21_V_per_m2": -14.5, "asymmetry": 0.48}, "Pb2": {"Vzz_1e21_V_per_m2": -6.33, "asymmetry": 0.29}, "Pb3": {"Vzz_1e21_V_per_m2": 6.04, "asymmetry": 1.0}, "Pb4": {"Vzz_1e21_V_per_m2": -6.32, "asymmetry": 0.47}, "Fe1": {"Vzz_1e21_V_per_m2": 15.4, "asymmetry": 0.13}, "Fe2": {"Vzz_1e21_V_per_m2": -1.35, "asymmetry": 0.62}, "F1": {"Vzz_1e21_V_per_m2": 1.17, "asymmetry": 0.6, "Vzz_axis": "at 34° to its shortest bond (to Pb)"}, "F2": {"Vzz_1e21_V_per_m2": 3.27, "asymmetry": 0.62, "Vzz_axis": "at 19° to its shortest bond (to Fe)"}, "F3": {"Vzz_1e21_V_per_m2": 2.62, "asymmetry": 0.93, "Vzz_axis": "at 32° to its shortest bond (to Pb)"}, "F4": {"Vzz_1e21_V_per_m2": 3.7, "asymmetry": 0.97}, "F5": {"Vzz_1e21_V_per_m2": 7.49, "asymmetry": 0.32, "Vzz_axis": "towards a neighbouring Fe"}, "F6": {"Vzz_1e21_V_per_m2": 8.01, "asymmetry": 0.33, "Vzz_axis": "towards a neighbouring Fe"}, "F7": {"Vzz_1e21_V_per_m2": 8.37, "asymmetry": 0.19, "Vzz_axis": "towards a neighbouring Fe"}, "F8": {"Vzz_1e21_V_per_m2": 4.6, "asymmetry": 0.28, "Vzz_axis": "towards a neighbouring Fe"}, "F9": {"Vzz_1e21_V_per_m2": 7.61, "asymmetry": 0.36, "Vzz_axis": "towards a neighbouring Fe"}, "F10": {"Vzz_1e21_V_per_m2": 5.61, "asymmetry": 0.55, "Vzz_axis": "towards a neighbouring Fe"}, "F11": {"Vzz_1e21_V_per_m2": -1.93, "asymmetry": 0.36, "Vzz_axis": "at 68° to its shortest bond (to Pb)"}, "F12": {"Vzz_1e21_V_per_m2": 1.56, "asymmetry": 0.56, "Vzz_axis": "at 22° to its shortest bond (to Pb)"}}}, "structure": {"cell": {"a": 5.61, "b": 9.4, "c": 10.405, "alpha": 74.82, "beta": 74.87, "gamma": 89.54}, "sites": [["Pb", "2i", 0.0882, 0.4359, 0.827], ["Pb", "2i", 0.1767, 0.8983, 0.6444], ["Pb", "2i", 0.2677, 0.3596, 0.4481], ["Pb", "2i", 0.3557, 0.829, 0.2608], ["Fe", "1a", 0, 0, 0], ["Fe", "2i", 0.4534, 0.2516, 0.0927], ["F", "2i", 0.0215, 0.875, 0.4498], ["F", "2i", 0.0367, 0.1402, 0.8165], ["F", "2i", 0.078, 0.6152, 0.3687], ["F", "2i", 0.109, 0.6423, 0.6422], ["F", "2i", 0.1709, 0.3695, 0.0852], ["F", "2i", 0.2677, 0.8751, 0.8991], ["F", "2i", 0.3009, 0.1076, 0.0285], ["F", "2i", 0.2925, 0.1374, 0.2821], ["F", "2i", 0.3984, 0.6241, 0.8247], ["F", "2i", 0.3833, 0.6573, 0.1], ["F", "2i", 0.4271, 0.391, 0.6428], ["F", "2i", 0.4851, 0.1325, 0.5437]], "relaxed_in": "r²SCAN+U (U = 2.5 eV on Fe)", "starting_structure": "a measured one from the Crystallography Open Database"}, "ground_state": {"method": "r²SCAN+U", "program": "dft", "energy_above_hull_meV_per_atom": 0, "magnetic_order": "ferrimagnetic", "kind_of_order_is_decided_in_this_method": false}, "notes_on_the_results": {"notes": ["By Löwdin's projections, F6's p orbital along the axis of Vzz holds 1.85 electrons, and the two across it 1.93 each on average; F7's p orbital along the axis of Vzz holds 1.84 electrons, and the two across it 1.94 each on average; F9's p orbital along the axis of Vzz holds 1.82 electrons, and the two across it 1.93 each on average. These counts move charge from anions to cations, so they compare only between sites with like neighbours, and to about 0.03 electron. In our tests an imbalance of under 0.2 electron followed the gradient poorly.", "Where the asymmetry is near 1, Vzz's sign and axis say little.", "The remaining notes are on the crystal's structure and ground state.", "The magnetic order is undecided, since the lowest states are too close to rank with confidence.", "The electrons with a U may settle in several states, and this is the lowest that a search found in this cell."]}, "run_times": {"this_property": ["r²SCAN+U single point with electric field gradients (35 atoms, 96 k-points, spin-polarised): 2.4 min on 16 vCPUs (AMD EPYC).", "r²SCAN+U single point (35 atoms, 96 k-points, spin-polarised): 2.5 min on 16 vCPUs (AMD EPYC).", "Together these used 77 vCPU-minutes."]}}